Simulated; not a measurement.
{"formula": "ScCrBr6", "space_group": "P-31c", "property": "band gap", "method": {"name": "HSE06, without phonons or spin–orbit coupling", "program": "dft", "known_error": "In our tests on 44 magnetic insulators of 3d metals, HSE06 missed the measured gap, mostly an edge of absorption, by 0.7 eV on average, and was usually too wide."}, "notes": ["HSE06's band edges were sought on its k-mesh, at points where the ground state's bands lie at or near their edges, and where its own levels pointed to a narrower gap. So a place that symmetry doesn't fix is usually taken from those bands, and is only rough.", "Excitations within a partly filled d shell can absorb light far below this gap.", "Coordinates of k are in the reciprocal axes of the conventional cell.", "The remaining notes are on the crystal's structure and ground state.", "r²SCAN+U+rVV10 can choose the wrong magnetic order, or give one to a crystal that really has none."], "caution": "The crystal's structure or ground state is in some doubt; see the notes after the results.", "structure": {"cell": {"a": 6.495, "c": 12.47}, "sites": [["Sc", "2c", "1/3", "2/3", 0.25], ["Cr", "2a", 0, 0, 0.25], ["Br", "12i", 0.0096, 0.3195, 0.1314]], "relaxed_in": "r²SCAN+U+rVV10 (U = 1 eV on Cr)", "starting_structure": "a calculated one, made by putting other elements into a structure from the Materials Project or the Crystallography Open Database and relaxing it with the learned potential PET-OMat"}, "values": {"band_gap_eV": 3.21, "gap_type": "indirect", "valence_top_at": "Γ", "conduction_bottom_at": "near k = (0.2, 0.2, 0.17)", "least_direct_gap_eV": 3.3, "least_direct_gap_at": "Γ", "sizes_of_the_largest_moments_within_atomic_spheres_μB": {"Cr": 2.92}}, "ground_state": {"method": "r²SCAN+U+rVV10", "program": "dft", "energy_above_hull_meV_per_atom": 12, "band_gap_eV": 2.34, "magnetic_order": "antiferromagnetic", "kind_of_order_is_decided_in_this_method": false}, "notes_on_the_results": {"notes": ["The remaining notes are on the crystal's structure and ground state.", "The magnetic order is undecided, since the lowest states are too close to rank with confidence.", "The gap depends on the order: in r²SCAN+U+rVV10 and on the same k-points, another state, with a net moment of 3.0 μB per formula unit, has a gap that is 0.10 eV narrower."]}, "run_times": {"this_property": ["HSE06 single point with band energies (16 atoms, 32 k-points, bands at 2 k-points, spin-polarised): 71 s on 16 vCPUs (AMD EPYC)."]}}